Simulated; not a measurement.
{"formula": "YHf2Sn", "space_group": "Cmcm", "property": "surface energy and work function", "of": {"face": "(0 0 1)", "termination": "YHf2Sn, with YHf2Sn at 2.19 Å beneath it as cut"}, "method": {"name": "r²SCAN on a slab", "program": "dft", "known_error": "In our r²SCAN tests on four faces of Fe and Ni, work functions were 0.25 to 1.0 eV too low, and Fe's mean surface energy matched measurement; other magnets' are untested."}, "notes": ["The slab was started in the crystal's magnetic order, and no other was tried at the face.", "The surface stress is rough: in our test on one face of a metal, it went from 0.8 to 1.9 N/m with the mesh and the thickness.", "The slab is bare and stoichiometric. A learned potential (PET-OMat) chose its cut and starting positions, from which r²SCAN relaxed it. A reconstruction may have been missed, and no other thickness was tried.", "The values leave out spin–orbit coupling."], "caution": "The crystal's structure or ground state is in some doubt; see the notes after the results.", "values": {"surface_energy_J_per_m2": 1.69, "work_function_eV": 3.79, "tensile_surface_stress_averaged_over_directions_N_per_m": 1.7, "outer_atoms_move_out_from_slab_middle_A": {"Y": -0.06, "Hf": -0.09, "Sn": 0.0}}, "structure": {"cell": {"a": 4.369, "b": 21.06, "c": 4.383}, "sites": [["Y", "4c", 0, 0.1894, 0.25], ["Hf", "4c", 0, 0.5501, 0.25], ["Hf", "4c", 0, 0.9484, 0.25], ["Sn", "4c", 0, 0.3414, 0.25]], "relaxed_in": "r²SCAN", "starting_structure": "a guess, made by putting other elements into another crystal's structure, and relaxing or resizing it with learned potentials", "slab": {"atoms": 24, "thickness_A": 13.1, "surface_cell": {"a": 4.37, "b": 10.75, "gamma": 101.7}}}, "ground_state": {"method": "r²SCAN", "program": "dft", "energy_above_hull_meV_per_atom": 0, "magnetic_order": "ferromagnetic", "kind_of_order_is_decided_in_this_method": false}, "notes_on_the_results": {"notes": ["The cut breaks 13.0 Hf–Hf (3.04 to 3.09 Å), 8.7 Y–Sn (3.16 Å), 4.3 Hf–Sn (3.17 Å), 4.3 Y–Hf (3.64 Å) and 4.3 Y–Y (4.01 Å) bonds per nm², for the two new faces together.", "The remaining notes are on the crystal's structure and ground state.", "The magnetic order is undecided, since the lowest states are too close to rank with confidence. DFT often gives a metal weak moments that the real one lacks, so this one's may not be real."]}, "run_times": {"this_property": ["The learned potential PET-OMat, first guess at the structure, which DFT may not use (8 atoms): 11 s on 4 vCPUs (AMD EPYC).", "The learned potential PET-OMat, screening and relaxations of candidate slabs, 3 runs (at most 96 atoms): from 18 s (1 face) to 84 s (14 faces) on 16 vCPUs, summing to 2.4 min.", "r²SCAN relaxation in a fixed cell, 5 runs (spin-polarised, cell with vacuum): from 20 s (8 atoms, 81 k-points, 4 steps) to 4.4 min (24 atoms, 36 k-points, 6 steps) on 16 vCPUs, summing to 10 min.", "r²SCAN single point (8 atoms, 169 k-points, cell with vacuum): 20 s on 4 vCPUs (AMD EPYC).", "r²SCAN single point, 7 runs: from 17 s (8 atoms, 1,183 k-points) to 8.4 min (24 atoms, 78 k-points, spin-polarised, cell with vacuum) on 16 vCPUs, summing to 25 min.", "Together these used 9.9 vCPU-hours.", "These runs were for 4 cuts of its faces together."]}}